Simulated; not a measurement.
{"title": "The resistivity that dilute Cl adds to Al3Ni", "method": "Plane-wave PAW DFT in our DFT code, at 570 eV with a Fermi–Dirac smearing of 0.1 eV. In a small cell of 64 sites, r²SCAN relaxed each defect from one or more shaken starts with no symmetry, and the lowest end was searched for lower electronic and magnetic states in each functional but LAK, which is run without spin, and only where r²SCAN finds no moment. A moment that gains under 0.01 eV is dropped. That form, and up to two within 0.2 eV of it, were then relaxed with their symmetry held in a large cell of 192 sites at the crystal's own lattice, which chose between them. The resistivity is that of a lone defect in the infinite metal, to all orders in the large cell's self-consistent potential (on 3×3×3 k-points), and is averaged over its equivalent sites and orientations. One at.% is one defect for each 100 of the crystal's atoms. PBEsol, RPBE and LAK take the same structure, scaled to their own volume of the crystal. It's the cold, dilute limit, with no phonons, clusters or Kondo effect, and with no spin–orbit coupling unless that is named.", "our tests": "In our r²SCAN tests on about ten symmetric defects in six good metals, a denser mesh or a smearing of 0.04 eV changed the resistivity by at most 2%, and a cell of half the size by at most 4% (or 5% for one very weak scatterer). On 28 impurities' places, about twice as many fresh starts of the same kinds found nothing lower by more than about 0.01 eV, but other kinds of start often did. The functionals' spread is no bound on the error. Every guest between the sites also had a separate search, which began with it in a host atom's place. That found a lower form for about one in twelve, all in compounds, and their records give that form or tell of it. About half of all the guests between the sites also had a wider search in VASP, which led to a form lower than ours for about 4% of them, so some of the rest probably have one too. Where H, B, C, N, O, F, P, S, Cl or Ar stands for a host atom, it was also searched from farther off that site. That found a lower form or pair at about one site in five, as their records say. Other guests had that search only in a few roomy hosts. About 600 of the searched sites also had a wider search in VASP, which led to a still lower form or pair at about 4% of them, so some of the rest probably have one too.", "lab check": "This method passed its lab check on elemental metals. The main method differed from the measured residual resistivities of 67 solutes and vacancies, in 12 elemental metals, by 30% on average, where our limit for passing is 35%. The 6 vacancies were off by a factor of 1.6 on average (5 too high), and the 12 solutes in cobalt by a factor of 1.6 on average (11 too low). The worst was a magnetic solute, too low by a factor of 4.9 in r²SCAN, but within a quarter in three other functionals. The main method differed from 6 less certain values, among them Ru's only two, by a factor of 2.3 on average. We found no measurement for Rh, Ir or a compound.", "host": {"formula": "Al3Ni", "structure": "space group Pnma", "space group": "Pnma (62)", "a, b and c in r²SCAN, Å": [6.581, 7.308, 4.77]}, "defects": [{"defect": "Cl between the sites", "the added resistivity in the dilute limit, in µΩ·cm per at.%, as a mean over directions": {"r²SCAN": 34.5, "PBEsol": 33.3, "RPBE": 33.0, "LAK": 35.0}, "the methods' range, as % of their mean": 6, "that resistivity along each axis, in r²SCAN": {"a": 37.1, "b": 26.7, "c": 39.6}, "that resistivity from the small cell, in r²SCAN": {"relaxed": 35.7}, "the relaxed defect, in r²SCAN": {"nearest atoms' distances from it, Å (and those of their sites in the perfect crystal)": ["1 Al at 2.25 (1.54)", "1 Al at 2.30 (1.59)", "1 Al at 2.40 (2.08)", "1 Ni at 2.41 (2.31)", "1 Al at 2.49 (2.15)"], "largest move of a host atom, Å": 0.74, "swelling of the crystal at a fixed number of sites, Å³, from the stress": 21.6}, "search": {"starts": 4, "of which ended in this form": 3, "next lowest ends, in r²SCAN": [{"eV higher, in the small cell": 1.02, "nearest atoms": {"Ni": 2, "Al": 5}, "shortest distance, Å": 2.17}]}, "doubts": ["Some of these results are doubtful; see the notes after them."], "notes_on_the_results": {"doubts": ["A host atom has moved 0.74 Å from its site, so the name says only how the defect began, and the method is less reliable for it."]}}, {"defect": "Cl on the Al site 4c", "the added resistivity in the dilute limit, in µΩ·cm per at.%, as a mean over directions": {"r²SCAN": 37.2, "PBEsol": 35.6, "RPBE": 36.0, "LAK": 38.0}, "the methods' range, as % of their mean": 7, "that resistivity along each axis, in r²SCAN": {"a": 44.0, "b": 28.4, "c": 39.1}, "that resistivity from the small cell, in r²SCAN": {"relaxed": 36.9, "with the host's atoms left on their sites": 35.8}, "the relaxed defect, in r²SCAN": {"nearest atoms' distances from it, Å (and those of their sites in the perfect crystal)": ["1 Ni at 2.21 (2.09)", "2 Al at 2.61 (2.53)"], "largest move of a host atom, Å": 0.23, "distance from the site's middle, Å": 0.57, "swelling of the crystal at a fixed number of sites, Å³, from the stress": 8.8, "Bader charge, e": -0.87, "host atoms' median Bader charges, e": {"Ni": -4.44}}, "search": {"starts": 2, "of which ended in this form": 2}}, {"defect": "Cl bound to a vacancy on the Al site 8d", "the added resistivity in the dilute limit, in µΩ·cm per at.%, as a mean over directions": {"r²SCAN": 37.6, "PBEsol": 36.1, "RPBE": 36.2, "LAK": 38.5}, "the methods' range, as % of their mean": 6, "that resistivity along each axis, in r²SCAN": {"a": 41.6, "b": 28.9, "c": 42.3}, "that resistivity from the small cell, in r²SCAN": {"relaxed": 37.9, "with the host's atoms left on their sites": 36.4}, "the relaxed defect, in r²SCAN": {"nearest atoms' distances from it, Å (and those of their sites in the perfect crystal)": ["1 Ni at 2.26 (2.13)", "1 Al at 2.38 (2.12)", "1 Al at 2.44 (2.24)", "1 Al at 2.72 (2.50)", "1 Ni at 2.76 (2.66)"], "largest move of a host atom, Å": 0.27, "distance from the site's middle, Å": 0.93, "swelling of the crystal at a fixed number of sites, Å³, from the stress": 8.4, "Bader charge, e": -1.01, "host atoms' median Bader charges, e": {"Ni": -4.44}}, "search": {"starts": 2, "of which ended in this form": 2}}, {"defect": "Cl bound to a vacancy on the Ni site", "the added resistivity in the dilute limit, in µΩ·cm per at.%, as a mean over directions": {"r²SCAN": 45.3, "PBEsol": 43.4, "RPBE": 42.7, "LAK": 46.2}, "the methods' range, as % of their mean": 8, "that resistivity along each axis, in r²SCAN": {"a": 46.5, "b": 37.3, "c": 52.1}, "that resistivity from the small cell, in r²SCAN": {"relaxed": 45.3, "with the host's atoms left on their sites": 42.0}, "the relaxed defect, in r²SCAN": {"nearest atoms' distances from it, Å (and those of their sites in the perfect crystal)": ["1 Al at 2.24 (1.85)", "2 Al at 2.37 (1.93)", "2 Al at 2.74 (2.58)"], "largest move of a host atom, Å": 0.47, "distance from the site's middle, Å": 0.99, "swelling of the crystal at a fixed number of sites, Å³, from the stress": 17.6}, "search": {"starts": 2, "of which ended in this form": 2}}], "where it sits": {"about": "Each place's energy over the lowest one's, in eV, with any host atom that it replaces returned to the crystal. Vibrations are left out, and this doesn't say how much dissolves. The energies depend on the host's chemical potentials, and are given at the two outer bounds, where one of its own point defects costs nothing. A compound that forms a second phase first can stop an eV or more short of either. A functional is left out if those defects lack it, or if in it they would form by themselves. A place that is lowest at both bounds is lowest at any composition, and otherwise these don't settle it.", "at the bound that is rich in Al": {"between the sites": {"r²SCAN": 1.46, "PBEsol": 1.52, "RPBE": 1.41}, "on the Al site 4c": {"r²SCAN": 0.67, "PBEsol": 0.75, "RPBE": 0.64}, "bound to a vacancy on the Al site 8d": {"r²SCAN": 1.21, "PBEsol": 1.2, "RPBE": 1.09}, "bound to a vacancy on the Ni site": {"r²SCAN": 0.0, "PBEsol": 0.0, "RPBE": 0.0}}, "at the bound that is rich in Ni": {"between the sites": {"r²SCAN": 1.44, "PBEsol": 1.38, "RPBE": 1.34}, "on the Al site 4c": {"r²SCAN": 0.0, "PBEsol": 0.0, "RPBE": 0.0}, "bound to a vacancy on the Al site 8d": {"r²SCAN": 0.53, "PBEsol": 0.45, "RPBE": 0.45}, "bound to a vacancy on the Ni site": {"r²SCAN": 1.93, "PBEsol": 1.71, "RPBE": 1.63}}, "halfway between those": {"between the sites": {"r²SCAN": 1.11, "PBEsol": 1.08, "RPBE": 1.06}, "on the Al site 4c": {"r²SCAN": 0.0, "PBEsol": 0.0, "RPBE": 0.0}, "bound to a vacancy on the Al site 8d": {"r²SCAN": 0.53, "PBEsol": 0.45, "RPBE": 0.45}, "bound to a vacancy on the Ni site": {"r²SCAN": 0.63, "PBEsol": 0.48, "RPBE": 0.5}}}, "series": ["The resistivity of Cl between the sites in conductors for wiring", "The resistivity of foreign atoms between the sites of Al3Ni", "The resistivity of Cl in place of an atom in conductors for wiring", "The resistivity of foreign atoms on the Al site 4c of Al3Ni", "The resistivity of foreign atoms on the Al site 8d of Al3Ni", "The resistivity of foreign atoms on the Ni site of Al3Ni"], "structures, in r²SCAN": {"crystal": {"primitive vectors, Å": [[0.0, 0.0, 4.7698], [6.5805, 0.0, 0.0], [0.0, 7.3082, 0.0]], "atoms, Å": ["Al 0.0608 1.8271 4.3688", "Al 1.1233 3.2417 1.7423", "Al 1.1233 0.4124 1.7423", "Al 2.1669 4.0666 4.1272", "Al 4.4136 3.2417 0.6427", "Al 5.4572 6.8958 3.0276", "Al 4.4136 0.4124 0.6427", "Al 5.4572 4.0666 3.0276", "Al 2.1669 6.8958 4.1272", "Al 3.3511 1.8271 2.786", "Al 6.5197 5.4812 0.4011", "Al 3.2294 5.4812 1.9838", "Ni 5.7259 1.8271 2.1173", "Ni 2.4356 1.8271 0.2676", "Ni 0.8546 5.4812 2.6526", "Ni 4.1449 5.4812 4.5022"], "supercell, in primitive vectors": [[0, 0, -2], [0, -2, -1], [-3, 0, -1]]}, "Cl between the sites": {"place in the crystal, Å": [0.965, 0.047, 0.198], "nearest atoms, from there": ["Cl 0 0 0", "Al 1.744 -0.462 -1.344", "Al 0.242 0.623 2.202", "Al -1.035 2.084 -0.58", "Ni 1.556 1.837 0.126", "Al -1.18 -2.163 0.368", "Al -2.136 -0.476 -1.996", "Ni -0.062 -1.889 -2.447", "Ni -0.115 -1.886 2.593", "Ni -1.846 1.834 1.943", "Al -3.2 0.414 0.442", "Al 0.118 0.383 -3.286", "Al 2.273 -1.856 1.859", "Al 1.176 -3.236 -0.814", "Al -2.129 -0.455 2.82", "Al 3.516 0.343 0.504", "Al 0.169 3.254 1.562", "Al 2.379 1.923 -2.23", "Ni 3.248 -1.916 -0.381", "Ni -1.831 1.796 -2.83", "Ni -3.402 -1.843 -0.465", "Al 2.518 1.872 2.623", "Al 1.197 4.038 -0.839", "Al -2.072 -3.252 -1.966", "Al 1.245 -0.63 4.161", "Al 0.22 -4.13 1.615", "Al 2.265 -2.159 -3.155"]}, "Cl on the Al site 4c": {"place in the crystal, Å": [0.061, 1.827, 4.369], "nearest atoms, from there": ["Cl -0.538 0 -0.199", "Ni -0.953 0 -2.371", "Ni 2.462 0 0.752", "Al 1.051 1.393 2.159", "Al 1.051 -1.393 2.159", "Ni -0.964 0 2.74", "Al -2.276 1.421 1.131", "Al -2.276 -1.421 1.131", "Al -1.25 2.349 -1.507", "Al -1.25 -2.349 -1.507", "Al 2.13 -2.236 -0.21", "Al 2.13 2.236 -0.21", "Al 1.093 1.434 -2.659", "Al 1.093 -1.434 -2.659", "Al 3.271 0 -1.551", "Al -0.102 3.628 0.799", "Al -0.102 -3.628 0.799", "Al -3.41 0 -1.69", "Ni 0.782 -3.633 -1.703", "Ni 0.782 3.633 -1.703", "Ni -4.182 0 0.64", "Al -1.154 2.258 3.45", "Al -1.154 -2.258 3.45", "Ni -2.466 3.604 0.136", "Ni -2.466 -3.604 0.136", "Al 3.309 0 3.21", "Al -3.324 0 3.225"]}, "Cl bound to a vacancy on the Al site 8d": {"place in the crystal, Å": [1.123, 3.242, 1.742], "nearest atoms, from there": ["Cl 0.743 0.463 0.319", "Ni -2.015 -1.434 0.372", "Ni 1.355 -1.481 -1.546", "Ni -0.334 2.338 0.97", "Al -1.032 -1.351 -2.094", "Al -2.259 0.821 1.276", "Al 0.004 -2.809 -0.002", "Al 1.116 0.775 -2.464", "Al 1.005 0.911 2.643", "Al -1.288 2.337 -1.317", "Al 2.309 -1.606 1.126", "Al -1.069 -1.4 2.627", "Al 2.221 2.4 0.282", "Al -3.289 0.014 -1.089", "Al 3.373 -0.026 -1.152", "Ni 1.316 -1.411 3.341", "Al -2.25 0.817 -3.466", "Ni 3.032 2.236 -1.99", "Al -1.245 2.259 3.452", "Ni -0.275 2.227 -3.814", "Al 1.045 3.621 -2.327", "Al -2.235 -3.653 1.283", "Al -3.284 -2.827 -1.106", "Al 0.996 -3.67 2.423", "Al 3.321 -2.841 -1.116", "Al 0.006 4.514 0.031"]}, "Cl bound to a vacancy on the Ni site": {"place in the crystal, Å": [5.726, 1.827, 2.117], "nearest atoms, from there": ["Cl 0.91 0 0.399", "Al -1.28 1.433 -1.489", "Al -1.28 -1.433 -1.489", "Al -2.395 0 0.641", "Al -0.379 -2.37 0.87", "Al -0.379 2.37 0.87", "Al 0.925 0 2.639", "Al 0.945 0 -2.687", "Al 2.383 1.623 -0.495", "Al 2.383 -1.623 -0.495", "Ni -3.242 0 -1.809", "Al -1.317 1.422 3.245", "Al -1.317 -1.422 3.245", "Ni 3.303 0 -1.971", "Ni 1.691 -3.633 0.555", "Ni 1.691 3.633 0.555", "Al 0.789 -3.582 -1.716", "Al 0.789 3.582 -1.716", "Al 3.043 -2.238 2.043", "Al 3.043 2.238 2.043", "Al 4.291 0 0.766", "Ni -3.296 0 2.904", "Ni 3.319 0 2.997", "Al -0.298 2.234 -3.904", "Al -0.298 -2.234 -3.904", "Al -2.543 -3.722 -0.172", "Al -2.543 3.722 -0.172"]}}, "run_times": ["r²SCAN relaxation of the perfect crystal in our DFT code (16 atoms): 66 s on 8 vCPUs (AMD EPYC).", "r²SCAN relaxations from several starts, without symmetry, in our DFT code, 4 runs (64 to 65 atoms): 543 to 824 s each on 16 vCPUs (AMD EPYC, AMD EPYC 9755, Intel Xeon).", "r²SCAN search for lower electronic states in our DFT code, 4 runs (64 to 65 atoms): 496 to 665 s each on 16 vCPUs (AMD EPYC 9755, Intel Xeon 6975P-C).", "PBEsol stresses of the perfect crystal, for its volume, in our DFT code (16 atoms): 97 s on 8 vCPUs (AMD EPYC).", "PBEsol search for lower electronic states in our DFT code, 4 runs (64 to 65 atoms): 126 to 234 s each on 16 vCPUs (AMD EPYC, Intel Xeon, Intel Xeon 6975P-C).", "RPBE stresses of the perfect crystal, for its volume, in our DFT code (16 atoms): 182 s on 8 vCPUs (Intel Xeon).", "RPBE search for lower electronic states in our DFT code, 4 runs (64 to 65 atoms): 196 to 461 s each on 16 vCPUs (AMD EPYC 9755, Intel Xeon, Intel Xeon 6975P-C).", "r²SCAN relaxation in our DFT code, 4 runs (192 to 193 atoms): 434 to 908 s each on 16 vCPUs (AMD EPYC, AMD EPYC 9755, Intel Xeon 6975P-C, Intel Xeon Platinum 8259CL).", "r²SCAN residual resistivity in our DFT code, 11 runs (64 to 193 atoms): 385 to 1,408 s each on 16 vCPUs (AMD EPYC, AMD EPYC 9755, Intel Xeon, Intel Xeon 6975P-C, Intel Xeon Platinum 8488C).", "PBEsol residual resistivity in our DFT code, 4 runs (192 to 193 atoms): 522 to 2,407 s each on 16 vCPUs (AMD EPYC 9755, Intel Xeon).", "RPBE residual resistivity in our DFT code, 3 runs (192 to 193 atoms): 913 to 1,138 s each on 16 vCPUs (Intel Xeon, Intel Xeon Platinum 8259CL).", "LAK stresses of the perfect crystal, for its volume, in our DFT code (16 atoms): 187 s on 8 vCPUs (Intel Xeon).", "LAK residual resistivity in our DFT code, 4 runs (192 to 193 atoms): 1,056 to 1,608 s each on 16 vCPUs (AMD EPYC 9755, Intel Xeon, Intel Xeon 6975P-C).", "r²SCAN single point on the perfect supercell in our DFT code, 2 runs (64 to 192 atoms): 23 to 34 s each on 16 vCPUs (AMD EPYC).", "PBEsol single point on the perfect supercell in our DFT code (192 atoms): 43 s on 16 vCPUs (AMD EPYC).", "RPBE single point on the perfect supercell in our DFT code (192 atoms): 37 s on 16 vCPUs (AMD EPYC).", "r²SCAN stresses of the perfect crystal, for its volume, in our DFT code (16 atoms): 197 s on 8 vCPUs (Intel Xeon).", "RPBE residual resistivity in our DFT code, in which at least one calculation stopped for want of memory: 417 s on 16 vCPUs (Intel Xeon 6975P-C).", "RPBE residual resistivity in our DFT code (192 atoms): 25 s on one H100."]}